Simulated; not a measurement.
{"formula": "GdAuS2", "space_group": "R-3m", "property": "magnetic ground state among collinear orders", "method": {"name": "r²SCAN+rVV10", "program": "dft", "known_error": "On compounds whose moments are Gd's in our tests, it told rightly whether a magnet has a net moment or is an antiferromagnet in 74 of 88, and gave a net moment to 14 of the 68 antiferromagnets. Its competing phases and elements may have used any of our builds. Put on one zero, their energies agreed within 0.13 meV per atom in nine of ten, but about one magnetic run in fifty ended in another state."}, "notes": ["The moments are spins alone, and a site's is that within a sphere whose radius is about 0.4 of its atom's shortest bond.", "The values with spin–orbit coupling rest on a further run, with no atom moved and the spins started along c. All the others leave it out.", "The gap in r²SCAN+rVV10 is typically 20 to 30% too narrow, by our tests.", "With spin–orbit coupling a gap in r²SCAN+rVV10 is usually too narrow, so it needn't be nearer the real one than the gap without.", "The nearest spins form triangles, whose three spins can't all be opposed. So a non-collinear order, which this search leaves out, may be lower."], "caution": "Some of these results are doubtful; see the notes after them.", "values": {"magnetic_order": "antiferromagnetic", "kind_of_order_is_decided_in_this_method": true, "net_moment_μB_per_formula_unit": 0.0, "site_moments_μB": {"Gd": [6.96, -6.96]}, "with_spin_orbit": {"sizes_of_spin_moments_μB": {"Gd": 6.93}}, "without_it_on_the_same_k_points": {"sizes_of_spin_moments_μB": {"Gd": 6.96}}, "list_of_orders": [{"order": "the ground state's order (spins opposed in 2/3 of the Gd–Gd pairs at 4.12 Å, 2/3 at 7.14 Å and 2/3 at 7.73 Å)", "energy_meV_per_magnetic_atom": -2.9}, {"order": "spins opposed in 2/3 of the Gd–Gd pairs at 4.12 Å, 1/3 at 7.14 Å and 1/3 at 7.73 Å", "energy_meV_per_magnetic_atom": -2.8}, {"order": "spins opposed in 2/3 of the Gd–Gd pairs at 4.12 Å, 2/3 at 7.14 Å and 1/3 at 7.73 Å", "energy_meV_per_magnetic_atom": -2.8}, {"order": "spins opposed in none of the Gd–Gd pairs at 4.12 Å, none at 7.14 Å and all at 7.73 Å", "energy_meV_per_magnetic_atom": -0.1}, {"order": "parallel spins", "energy_meV_per_magnetic_atom": 0}]}, "structure": {"cell": {"a": 4.122, "c": 22.058}, "sites": [["Gd", "3a", 0, 0, 0], ["Au", "3b", 0, 0, 0.5], ["S", "6c", 0, 0, 0.3968]], "relaxed_in": "r²SCAN+rVV10", "starting_structure": "a calculated one from the Alexandria database"}, "ground_state": {"method": "r²SCAN+rVV10", "program": "dft", "energy_above_hull_meV_per_atom": 112}, "notes_on_the_results": {"notes": ["By their coarse meshes of k-points, the list's energies can be several meV off.", "Another structure of this formula, one built by analogy with a form of GdCuS₂, in space group Pbcm, lies 19 meV per atom below the crystal.", "Spins are opposed in 2/3 of the Gd–Gd pairs at 4.12 Å. The spins form alternating (012) layers, 3.4 Å apart.", "This is the lowest state found from five collinear starts. The list's distances and energies, per Gd, are from rougher runs with fewer k-points, on the structure relaxed from parallel spins. With the full k-points, and relaxed only where that promised a gain, this state lies 2.8 meV per Gd below parallel spins. Relaxing this order promised next to no gain, so its structure is the one to which the parallel start relaxed."]}}